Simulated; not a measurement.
{"formula": "CuAuGe", "space_group": "P4/nmm", "property": "Mössbauer parameters", "of": {"nucleus": "197Au"}, "method": {"name": "r²SCAN", "program": "dft", "known_error": "Those of linear gold(I) were 11 to 38% too small, and those of square-planar gold(III) up to 1.9 mm/s off, most of all where the measured one is near zero."}, "notes": ["Spin–orbit coupling is left out, which can move the gradients at and beside Au. In our tests it moved some heavy elements' by next to nothing, and Bi's in Bi₂Se₃ by over half.", "The line was fitted to shifts from −1.47 to +2.45 mm/s, so one outside that range may be further off."], "values": {"sites": {"Au": {"isomer_shift_mm_per_s": null, "quadrupole_splitting_mm_per_s": -0.86, "Vzz_1e21_V_per_m2": -8.1, "asymmetry": 0, "Vzz_axis": "along c (towards a neighbouring Ge)"}}}, "structure": {"origin_choice": 2, "cell": {"a": 3.929, "c": 6.203}, "sites": [["Cu", "2a", 0.75, 0.25, 0], ["Au", "2c", 0.25, 0.25, 0.296], ["Ge", "2c", 0.25, 0.25, 0.7139]], "relaxed_in": "r²SCAN", "starting_structure": "a calculated one from the Alexandria database"}, "ground_state": {"method": "r²SCAN", "program": "dft", "energy_above_hull_meV_per_atom": 113, "magnetic_order": "none"}, "notes_on_the_results": {"notes": ["The parameters are for atoms at rest. Velocities are for the γ ray of 77.3 keV. The splitting has the sign of eQVzz, for the ground level's tabulated quadrupole moment Q of +547 mb (Stone, IAEA, INDC(NDS)-0833, 2021).", "At Au the isomer shift comes out as +2.83 mm/s.", "By Löwdin's projections in the DFT code, Au's d orbitals hold 9.62 electrons, and dxy + dx²−y² − (dxz + dyz)/2 − dz² is −0.01, with z along the axis of Vzz. These counts move charge from anions to cations, so they compare only between sites with like neighbours, and to about 0.03 electron. A positive imbalance makes Vzz more positive, but uneven p orbitals, which aren't counted, often outweigh it.", "The isomer shift is against a source in Pt, from the density at the nucleus by a straight line that is fitted to the measured shifts of 12 sites. It misses those by nearly a fifth of their range, so the shift isn't given as a value."]}, "run_times": {"this_property": ["r²SCAN single point with electric field gradients (6 atoms, 4,050 k-points): 1.7 min on 4 vCPUs (Intel Xeon).", "r²SCAN single point with electric field gradients on a coarser k-mesh as a check (6 atoms, 1,792 k-points): 25 s on 4 vCPUs (Intel Xeon).", "r²SCAN single point (6 atoms, 968 k-points): 15 s on 4 vCPUs (AMD EPYC).", "Together these used 9.5 vCPU-minutes."]}}